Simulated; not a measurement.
{"formula": "RbLiBi2Mo4O16", "space_group": "C2/c", "property": "orbital make-up of the electronic states", "method": {"name": "r²SCAN, with Löwdin's projections of the states", "program": "our DFT code", "known_error": "In our tests on 61 crystals, our DFT code and VASP agreed within 0.05 eV on a centre and 1 point on a share nine times in ten, but another choice of orbitals often changes a share by 10 to 60% of itself, and typically moves a centre by 0.1 eV, or by 0.3 for an early metal's d and 0.7 for a metal's p."}, "notes": ["Our DFT code projects the states on free atoms' orbitals, made orthogonal by Löwdin's method, and our own script averages over energy, so counts and shares are approximate.", "A shell's centre is the mean energy of the middle 80% of its filled states, over all its element's atoms, and its marks are the means around their 10% and 90% points. Its count includes its share of the bonds, so a formally empty shell has one too.", "What a shell has below the lowest energy that is counted, as in the 2s bands of N, O and F, is left out, so its count can be short.", "Energies are from the valence-band top, and states are counted down to −12 eV, or −17 for Rb 4p and Bi 6s. A shell may have gaps between its marks, so its centre is a mean and needn't be a level. Weight in a distant band can pull a mark far out, and the centre too.", "The shares of the highest filled and the lowest empty state are means over any states that are degenerate with them. Those within 0.3 eV can differ, since a flatter band nearby can outweigh that state.", "The rest of the states lies in shells that aren't named, such as most elements' outer s, or in no orbital, as between the atoms. Most metals' empty p shells aren't projected on, so their neighbours' counts and shares take in part of that weight.", "These states are calculated without spin–orbit coupling, which would split Bi 6p and Rb 4p.", "The remaining notes are on the crystal's structure and ground state.", "With spin–orbit coupling a gap in r²SCAN is usually too narrow, so it needn't be nearer the real one than the gap without."], "caution": "The crystal's structure or ground state is in some doubt; see the notes after the results.", "values": {"filled_shells": {"Rb 4p": {"electrons_per_atom": 6.0, "centre_eV": -7.83, "lower_mark_eV": -7.9, "upper_mark_eV": -7.3}, "Bi 6s": {"electrons_per_atom": 1.8, "centre_eV": -7.93, "lower_mark_eV": -9.5, "upper_mark_eV": -0.7}, "Bi 6p": {"electrons_per_atom": 1.1, "centre_eV": -4.09, "lower_mark_eV": -5.3, "upper_mark_eV": -1.9}, "Mo 4d": {"electrons_per_atom": 3.4, "centre_eV": -4.04, "lower_mark_eV": -5.1, "upper_mark_eV": -2.7}, "O 2p": {"electrons_per_atom": 4.8, "centre_eV": -2.4, "lower_mark_eV": -4.7, "upper_mark_eV": -0.7}}, "shares_within_0.3_eV_of_the_valence_band_top_percent": {"O 2p": 80, "Bi 6s": 15, "Mo 4d": 2, "Bi 6p": 1, "the rest": 2}, "shares_within_0.3_eV_of_the_conduction_band_bottom_percent": {"Mo 4d": 53, "O 2p": 25, "Bi 6p": 16, "the rest": 6}, "shares_of_the_highest_filled_state_percent": {"O 2p": 79, "Bi 6s": 18, "Bi 6p": 1, "Mo 4d": 1, "the rest": 2}, "shares_of_the_lowest_empty_state_percent": {"Mo 4d": 54, "O 2p": 21, "Bi 6p": 18, "the rest": 8}}, "structure": {"cell": {"a": 5.302, "b": 12.994, "c": 19.631, "beta": 93.2}, "sites": [["Rb", "4e", 0, 0.0327, 0.25], ["Li", "4e", 0, 0.315, 0.25], ["Bi", "8f", 0.0026, 0.1468, 0.0374], ["Mo", "8f", 0.0114, 0.255, 0.6496], ["Mo", "8f", 0.0227, 0.4384, 0.0927], ["O", "8f", 0.1006, 0.4075, 0.33], ["O", "8f", 0.1244, 0.1391, 0.8294], ["O", "8f", 0.1526, 0.3325, 0.0441], ["O", "8f", 0.1758, 0.2424, 0.5706], ["O", "8f", 0.2287, 0.2891, 0.7153], ["O", "8f", 0.2339, 0.4563, 0.6038], ["O", "8f", 0.2453, 0.4822, 0.4601], ["O", "8f", 0.2441, 0.3459, 0.8654]], "relaxed_in": "r²SCAN", "starting_structure": "a measured one from the Crystallography Open Database"}, "ground_state": {"method": "r²SCAN", "program": "our DFT code", "energy_above_hull_meV_per_atom": 0, "magnetic_order": "none"}, "notes_on_the_results": {"notes": ["The highest energy at which Rb 4p holds most of the states is −7.79 eV, and the next band begins 2.30 eV above that.", "The remaining notes are on the crystal's structure and ground state.", "The ground state's band edges weren't searched for again with spin–orbit coupling, so its gap with that may be too wide.", "Without spin–orbit coupling, a wide gap in r²SCAN of an oxide of Bi is typically within about 10% of the measured edge of absorption."]}, "run_times": {"this_property": ["Our DFT code, r²SCAN single point with density of states (48 atoms, 75 k-points, 432-point k-mesh for the density of states): 3.0 min on 16 vCPUs (AMD EPYC)."]}}